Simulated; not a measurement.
{"formula": "RbK3(SO4)2", "space_group": "P-3m1", "property": "spin–orbit splittings at the band edges", "method": {"name": "r²SCAN with spin–orbit coupling", "program": "dft", "known_error": "In our tests on 11 semiconductors with no atom heavier than tellurium, r²SCAN's split-off energies were typically 5% under the measured ones (in Carrier and Wei, arXiv:cond-mat/0403409), while its gaps are usually too narrow, and its spin splittings have had only one test against measurement (Sakano et al., arXiv:1205.3005)."}, "notes": ["The bands, and so the gap, were made self-consistent with spin–orbit coupling, with no atom moved.", "The crystal has an inversion, which with time reversal keeps every level twofold, so no band's spins are split.", "The remaining notes are on the crystal's structure and ground state.", "The gap in r²SCAN is typically 20 to 30% too narrow, by our tests."], "structure": {"cell": {"a": 5.783, "c": 8.406}, "sites": [["Rb", "1a", 0, 0, 0], ["K", "1b", 0, 0, 0.5], ["K", "2d", "1/3", "2/3", 0.2298], ["S", "2d", "1/3", "2/3", 0.7041], ["O", "2d", "1/3", "2/3", 0.5294], ["O", "6i", 0.1936, 0.8064, 0.765]], "relaxed_in": "r²SCAN", "starting_structure": "a calculated one, made by putting other elements into a structure from the Materials Project or the Crystallography Open Database and relaxing it with the learned potential PET-OMat"}, "values": {"r²SCAN_gap_without_the_coupling_eV": 5.14, "r²SCAN_gap_with_the_coupling_eV": 5.13, "valence_top_at": "Γ", "conduction_bottom_at": "Γ", "valence_spin_splitting_meV": 0, "valence_spin_splitting_coefficient_α_eV_Å": 0, "conduction_spin_splitting_meV": 0, "conduction_spin_splitting_coefficient_α_eV_Å": 0}, "ground_state": {"method": "r²SCAN", "program": "dft", "energy_above_hull_meV_per_atom": 49, "magnetic_order": "none"}, "notes_on_the_results": {"notes": ["Without the coupling, neither edge is a threefold level that lies clear of the other bands, so no split-off energy is given."]}, "run_times": {"this_property": ["r²SCAN+SOC single point with band energies (14 atoms, 48 k-points, with a search for the band edges over many further k-points): 8 s on 16 vCPUs (Intel Xeon)."]}}